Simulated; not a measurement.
{"formula": "Y3GaS6", "space_group": "Cmc2_1", "property": "point defect", "of": {"defect": "Zr on Y's site", "site": ["Y", "4a", 0, 0.0984, 0]}, "method": {"name": "HSE06 supercell at one k-point, with the atoms held where r²SCAN left them after a search in PBEsol, and corrected for its size", "program": "VASP 6.6.1, with our DFT code for the band gap and the permittivities, and pydefect 0.10.1 for the correction", "known_error": "Twenty donors' levels were 0.13 eV from measured ones on average, but the eight deeper than 0.1 eV were 0.3 off and the worst 1.2."}, "notes": ["VASP then ran HSE06 on four of the defect's structures and on the perfect cell, with the atoms held. Those are the states that were stable in r²SCAN or might become so, with any other spin that lay lowest in PBEsol but that neither of the two could hold, and the hybrid hasn't tested any other charge. The valence-band top is the perfect cell's highest level, moved by r²SCAN's step from its k-point to the true top, and the gap of 3.1 eV is HSE06's by our DFT code.", "Only the nearest neighbours are listed, so longer bonds may be left out.", "The remaining notes are on the crystal's structure and ground state.", "The gap in r²SCAN is typically 20 to 30% too narrow, by our tests."], "caution": "Some of these results are doubtful; see the notes after them.", "structure": {"cell": {"a": 10.694, "b": 13.287, "c": 6.451}, "sites": [["Y", "4a", 0, 0.0984, 0], ["Y", "8b", 0.185, 0.4002, 0.0875], ["Ga", "4a", 0, 0.2996, 0.6251], ["S", "4a", 0, 0.2832, 0.2758], ["S", "4a", 0, 0.459, 0.7691], ["S", "8b", 0.1626, 0.03, 0.2928], ["S", "8b", 0.1647, 0.2331, 0.8025]], "relaxed_in": "r²SCAN", "starting_structure": "a calculated one from the Materials Project"}, "values": {"host_band_gap_eV": 3.1, "stable_charges": [1, 0, -1], "transition_levels": [{"charges": "+1/0", "above_valence_band_eV": 2.54, "below_conduction_band_eV": 0.55}, {"charges": "0/-1", "above_valence_band_eV": 2.6, "below_conduction_band_eV": 0.5}]}, "ground_state": {"method": "r²SCAN", "program": "our DFT code", "energy_above_hull_meV_per_atom": 0, "magnetic_order": "none"}, "notes_on_the_results": {"notes": ["Charges from +1 to −1 were calculated, in a supercell of 60 atoms whose images lie 10.7 Å apart. There, at one mean-value k-point, away from Γ, VASP relaxed 13 defect structures with PBEsol, and then, with r²SCAN, the best at each charge that the defect held. A relaxation stops, often at its first step in the second functional, once it is predicted to gain under 4 meV more in the first or 8 meV in the second, and that gain is counted. One that runs out of steps may have up to 50 meV left. The size correction (after Kumagai and Oba) uses a static permittivity of 12.3 to 13.3 by axis. Of two sites it is on the one that is lowest at a charge of +1, by 0.27 eV in PBEsol. Its other charges were started only there, and on another site its levels may differ.", "As the Fermi level rises through the gap, the defect's charge goes from +1 to 0, then −1. (+1/0) lies 2.54 eV above the valence-band top and 0.55 eV below the conduction-band bottom. (0/−1) lies 2.60 eV above the valence-band top and 0.50 eV below the conduction-band bottom.", "Counting from the valence-band top, the study from r²SCAN's energies, in the same gap, has (+1/0) at 2.44 eV; (0/−1) at 2.63 eV. That study's energy at a charge of 0 isn't plain r²SCAN's, whose self-interaction tends to spread a carrier. The trapped electron's energy is taken from its orbital, as calculated in the same structure without that carrier.", "At a charge of +1, it has 7 S at 2.58 to 3.01 Å, where Y had 7 S at 2.72 to 3.03 Å. At a charge of 0, with one unpaired electron and 76% of the atoms' spin on one Zr, it has 7 S at 2.64 to 3.11 Å, where Y had 7 S at 2.72 to 3.03 Å. At a charge of −1, it has 7 S at 2.51 to 3.02 Å, where Y had 7 S at 2.72 to 3.03 Å, and one Ga atom has moved 1.5 Å away from the defect's site.", "With self-interaction taken out, the study in r²SCAN traps an electron 0.66 eV from the conduction-band bottom, at a charge of 0. Methods can differ by half an eV or more on such a carrier, even on one structure.", "Where Zr has a partly filled d or f shell, its levels are less sure, since its structures and spins come from semilocal functionals, and a hybrid too can misplace such a shell. At a charge of −1 the extra electrons spread widely from each of the search's usual starting structures that settled in PBEsol, whose conduction band lies too low. So four distorted starting structures were relaxed again at a k-point where that band lies 0.27 eV higher. The lowest structure that kept those electrons localised was relaxed in r²SCAN at the usual k-point, and kept them there too.", "The charge 0 is stable by only 0.03 eV, which is within this method's error, so it may not be stable at all. HSE06 often makes so wide a gap too narrow, by a few tenths of an eV or, in the widest, by over 2 eV, so levels may lie further from one edge or both than is given, and one just inside the true gap may be missed."]}, "run_times": {"this_property": ["Our DFT code, r²SCAN single point (20 atoms, 24 k-points): 18 s on 4 vCPUs (AMD EPYC).", "Our DFT code, HSE06 single point with band energies (20 atoms, 36 k-points, bands at 3 k-points): 2.4 min on 32 vCPUs (AMD EPYC).", "Our DFT code, r²SCAN single point with band energies (20 atoms, 54 k-points, bands at 4 k-points): 39 s on 4 vCPUs (AMD EPYC).", "Our DFT code, r²SCAN DFPT Γ-point phonons, permittivity and Born charges with their ground state (20 atoms, 48 k-points, further k-points of its own for the field's response): 91 s on 16 vCPUs (AMD EPYC).", "pydefect, finite-size charge corrections, 21 runs: 1 to 4 s each on 4 vCPUs (AMD EPYC), summing to 47 s.", "Its runs, timed or not, include those on the perfect crystal, and the semilocal search for the defect's structures."]}}